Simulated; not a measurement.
{"formula": "NaPr(SeO4)2", "space_group": "P-1", "property": "large polarons", "method": {"name": "r²SCAN, by Fröhlich's model and Feynman's solution of it, from the band masses, the Born charges and the vibrations at Γ", "program": "our DFT code", "known_error": "In our tests on six simple semiconductors and halides, the electrons' coupling lay within 20% of the value that follows from measurements in five (listed by Devreese, arXiv:cond-mat/0004497) and was half of it in CuCl (whose measured phonon we took from memory), and holes, edges of d or f bands and compounds of Pb, Bi or Po weren't tested; none of those tests used our PAW files with 4f in the core."}, "notes": ["Spin–orbit coupling is left out. Where an edge is made of the levels of Se, other than s levels, it can change that carrier's mass severalfold, and the other values change with the mass.", "With 4f held in the core, the band edges are those of the other electrons, and the real crystal may have a 4f level between them.", "Masses are in electron masses, at the polar phonons' energy from each band edge, and α is the Fröhlich coupling. The model leaves out short-range forces, which can trap a carrier whatever its α.", "Here k is in the reciprocal vectors of the cell that is given.", "The remaining notes are on the crystal's structure and ground state.", "Pr is calculated as trivalent, with its 4f electrons held in the core, so their moment and levels are left out. Its PAW file is pslibrary's, regenerated with an added f projector that was set by agreement with VASP.", "Pr's filled 4f level can really lie above the anions' bands, and narrow the gap greatly.", "The gap in r²SCAN is usually too narrow, unless a real 4f level lies inside it."], "structure": {"cell": {"a": 6.611, "b": 7.158, "c": 7.382, "alpha": 80.85, "beta": 82.91, "gamma": 89.58}, "sites": [["Na", "2i", 0.0723, 0.1915, 0.2171], ["Pr", "2i", 0.3566, 0.694, 0.3009], ["Se", "2i", 0.1339, 0.3146, 0.7162], ["Se", "2i", 0.4274, 0.7856, 0.7883], ["O", "2i", 0.0058, 0.8534, 0.3381], ["O", "2i", 0.0327, 0.5161, 0.2613], ["O", "2i", 0.2575, 0.2443, 0.8932], ["O", "2i", 0.2725, 0.7972, 0.9784], ["O", "2i", 0.2859, 0.7865, 0.6201], ["O", "2i", 0.3213, 0.3871, 0.5481], ["O", "2i", 0.4096, 0.0356, 0.2593], ["O", "2i", 0.4358, 0.4052, 0.1812]], "relaxed_in": "r²SCAN", "starting_structure": "a calculated one from the Materials Project"}, "values": {"electron_frohlich_coupling": 3.08, "electron_polaron_binding_meV": 147, "electron_polaron_mass_m_e": 1.2, "hole_frohlich_coupling": 9.03, "hole_polaron_binding_meV": null, "hole_polaron_mass_m_e": null, "mean_longitudinal_polar_phonon_meV": 46}, "ground_state": {"method": "r²SCAN", "program": "our DFT code", "energy_above_hull_meV_per_atom": 0, "magnetic_order_without_4f_moments": "none"}, "notes_on_the_results": {"notes": ["ε∞ is 2.93 and ε₀ is 8.39, and 1/ε∞ − 1/ε₀, as a mean over directions, is 0.221. The longitudinal polar modes that screen most lie between 22 and 117 meV. One mean stands for them only roughly.", "Electrons, at Γ: the conductivity mass is 0.60, and α uses ⟨√m⟩² = 0.59. Summed over the polar modes, α is 3.08, and with a mean phonon of 46 meV the length √(ħ/2mω) is 11.9 Å. The polaron is bound by 147 meV, and its mass is 1.2.", "Holes, at the zone-boundary point k = (0.5, −0.5, 0): the conductivity mass is 5.0, and α uses ⟨√m⟩² = 5.1. Summed over the polar modes, α is 9.03, and with a mean phonon of 46 meV the length √(ħ/2mω) is 4.0 Å. The polaron is bound by 529 meV, and its mass is 470. With the band's anisotropy, the coupling adds to the polaron's mass, to first order, as α = 11.08 would in a round band. By direction and band, the masses run from about 2.3 to 19 or more, so one mass stands for them only roughly. The polaron's binding and mass count as no value, since so strongly coupled a carrier may well trap itself and hop, which a large polaron's model doesn't describe. Another valley at a point near k = (0.43, −0.12, 0.23), 0.10 eV further from the gap, is left out.", "Each band within 0.12 eV of an edge is calculated out to 0.4 Å⁻¹ from it, and interpolated smoothly between the calculated directions. The conductivity mass is from the carriers' mean squared speed in those bands, by Boltzmann's weights. Their kT is set to two fifths of the phonons' energy, so that a parabolic band's current would be carried at that energy.", "For the coupling and the range of masses, a band is taken as a parabola in each direction, which understates α and the polaron's mass where it flattens further out. Where it doesn't reach the phonons' energy, the parabola is fitted where it comes nearest to that, and is rough. In the coupling, a split-off band counts by its Boltzmann factor at 300 K, or is left out if it's over 0.04 eV away and flat in some direction. A polaron's mass is the conductivity mass times the factor that Feynman's whole solution gives for the ellipsoid that best fits its band."]}, "run_times": {"this_property": ["Our DFT code, r²SCAN DFPT Γ-point phonons, permittivity and Born charges with their ground state (24 atoms, 36 k-points, 4×4×4 k-mesh for the field's response in a reduced basis): 30 min on 16 vCPUs (AMD EPYC).", "Our DFT code, r²SCAN single point with band energies, 5 runs (24 atoms, 36 k-points): from 5 s (bands at 14 k-points) to 35 s (bands at 189 k-points) on 16 vCPUs, summing to 94 s.", "Together these used 8.4 vCPU-hours."]}}